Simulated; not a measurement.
{"formula": "Sr2GaTiS5", "space_group": "Cmc2_1", "property": "refractive index and optical absorption", "method": {"name": "r²SCAN by independent particles, moved to HSE06's gap, without excitons, local fields, phonons or spin–orbit coupling", "program": "dft", "known_error": "We have no test on magnets, and in our tests on 54 other crystals with direct gaps over 1.2 eV, it missed the refractive index measured below the gap by 3% on average."}, "notes": ["HSE06 can hold up moments and open a false gap in a compound that is really a metal, as many with one d electron or a mixed valence are.", "The onsets share the error of HSE06's gap. In our tests on 44 magnetic insulators of 3d metals, HSE06 missed the measured gap, mostly an edge of absorption, by 0.7 eV on average, and was usually too wide.", "Coordinates of k are in the reciprocal axes of the conventional cell.", "The remaining notes are on the crystal's structure and ground state.", "r²SCAN can choose the wrong magnetic order, or give one to a crystal that really has none."], "caution": "Some of these results are doubtful; see the notes after them.", "structure": {"cell": {"a": 3.86, "b": 17.208, "c": 12.13}, "sites": [["Sr", "4a", 0, 0.1195, 0], ["Sr", "4a", 0, 0.1333, 0.3757], ["Ga", "4a", 0, 0.4387, 0.2493], ["Ti", "4a", 0, 0.2136, 0.6626], ["S", "4a", 0, 0.0539, 0.6434], ["S", "4a", 0, 0.2921, 0.0325], ["S", "4a", 0, 0.3106, 0.3075], ["S", "4a", 0, 0.3495, 0.6829], ["S", "4a", 0, 0.5013, 0.4089]], "relaxed_in": "r²SCAN", "starting_structure": "a calculated one from the Alexandria database"}, "values": {"refractive_index_at_long_wavelengths": 2.26, "electronic_permittivity": 5.1, "refractive_index_at_589_nm": 2.36, "refractive_index_at_589_nm_by_polarisation": {"along a": 2.46, "along b": 2.33, "along c": 2.3}, "birefringence_at_long_wavelengths": 0.096, "birefringence_at_589_nm": 0.164, "abbe_number": null, "onset_of_direct_absorption_at_1_per_μm_eV": 2.64, "onset_above_band_gap_eV": 0.39, "onset_of_direct_absorption_at_10_per_μm_eV": 4.32, "direct_absorption_at_589_nm_per_μm": 0, "efficiency_of_an_ideal_solar_cell_0.5_μm_thick_by_direct_absorption_percent": 8.3}, "ground_state": {"method": "r²SCAN", "program": "dft", "energy_above_hull_meV_per_atom": 42, "magnetic_order": "antiferromagnetic"}, "notes_on_the_results": {"notes": ["Every transition is moved up by 1.76 eV, which makes the least direct gap 2.45 eV, as in HSE06. The band gap in HSE06 is 2.25 eV, and without phonons nothing is absorbed between the two.", "The transition across r²SCAN's least direct gap, at a point near k = (0.39, 0.94, 0.46), is forbidden or nearly so: its Kane energy 2|p|²/m is under 0.01 eV. The first transition at that point whose mean Kane energy is 1 eV or more lies 2.95 eV higher.", "Some polarisation reaches 1 per μm at 2.45 eV, and at 3.58 eV all of them do, a spread of 1.13 eV. By axis, it is first reached at 2.45 eV along a, 3.58 eV along b and 2.94 eV along c. In between, the strongest absorption falls back to 0.13 per μm, at 2.54 eV.", "Up to 9 eV, the mean ε₂, smoothed by 0.1 eV, has peaks of 0.58 at 2.7 eV, 0.63 at 3.7 eV and 7.7 at 8.7 eV.", "The mean index rises by 0.1188 from 656 to 486 nm, for an Abbe number of 11.5, which doesn't count, since the crystal absorbs at or near those wavelengths.", "The mean indices, the absorption, its onsets and the efficiency are from n and k averaged over the three principal polarisations, whose permittivities are the eigenvalues of the complex tensor. The electronic permittivity is the mean of those eigenvalues in the static limit, and so needn't be the mean index squared.", "Sunlight (AM1.5G) offers 9.8 mA/cm² above the band gap of 2.25 eV, of which a film 500 nm thick on a mirror, with no reflection at its front, absorbs 4.7 by direct transitions. With only the radiative loss of a perfect absorber with that gap, a film's efficiency would be 8.3%. That is as uncertain as the absorption near the edge.", "The shift exceeds the gap that it corrects, so the strength of the absorption near the edge is uncertain. Where that absorption is strong, the index is uncertain too, even at long wavelengths. In a magnet one shift for all transitions is crude, and those within an ion's own shell, which colour many such crystals, are missing.", "The remaining notes are on the crystal's structure and ground state.", "Without a U, the gap in r²SCAN of a compound with moments on an open d shell can be several times too narrow."]}, "run_times": {"this_property": ["HSE06 single point with band energies (18 atoms, 20 k-points, bands at 7 k-points, spin-polarised): 1.9 min on 16 vCPUs (AMD EPYC).", "r²SCAN single point with independent-particle optics (18 atoms, 144 k-points, 181 bands, k·p interpolation between the k-points, spin-polarised): 2.3 min on 16 vCPUs (AMD EPYC).", "r²SCAN single point with independent-particle optics (18 atoms, 144 k-points, 1 k-point for the optics, 57 empty bands, spin-polarised): 2.1 min on 16 vCPUs (AMD EPYC).", "Together these used 1.7 vCPU-hours."]}}